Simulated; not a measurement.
{"formula": "MnCo2", "space_group": "I4/mmm", "property": "magnetic ground state among collinear orders", "method": {"name": "r²SCAN", "program": "dft", "known_error": "On metals of V to Ni other than oxides and halides in our tests, it told rightly whether a magnet has a net moment or is an antiferromagnet in 82 of 96, made strong magnets' net moments 14% too large on average, and gave moments to 13 of 22 that have no magnetic order. Its competing phases and elements may have used any of our builds. Put on one zero, their energies agreed within 0.13 meV per atom in nine of ten, but about one magnetic run in fifty ended in another state."}, "notes": ["The moments are spins alone, and a site's is that within a sphere whose radius is about 0.4 of its atom's shortest bond.", "Moments that are too large can reverse the polarisation's sign, as they do in iron.", "r²SCAN puts the magnetic metals Cr, Fe and Co too low in energy beside many of their compounds, so one that has been made can seem unstable, most of all where that element is among its competing phases.", "In our tests r²SCAN made most magnetic metals' net moments too large, a few by over half. A weak moment can be several times too large, and even a large one may not be real.", "r²SCAN's large moments on Mn made several metals' volumes over 5% too large in our tests."], "caution": "Some of these results are doubtful; see the notes after them.", "structure": {"cell": {"a": 2.853, "c": 8.674}, "sites": [["Mn", "2a", 0, 0, 0], ["Co", "4e", 0, 0, 0.3243]], "relaxed_in": "r²SCAN", "starting_structure": "a calculated one from the Alexandria database"}, "values": {"magnetic_order": "ferromagnetic", "kind_of_order_is_decided_in_this_method": true, "net_moment_μB_per_formula_unit": 7.11, "magnetisation_T": 2.35, "site_moments_μB": {"Mn": 3.42, "Co": 1.98}, "spin_polarisation_at_fermi_level_percent": -23, "list_of_orders": [{"order": "parallel spins", "energy_meV_per_magnetic_atom": 0}, {"order": "spins opposed in 1/4 of the Co–Co pairs at 2.39 Å, none of the Co–Mn pairs at 2.81 Å and half of the Mn–Mn pairs at 2.85 Å", "energy_meV_per_magnetic_atom": 173}, {"order": "spins opposed in all of the Co–Co pairs at 2.39 Å, all of the Co–Mn pairs at 2.81 Å and none of the Mn–Mn pairs at 2.85 Å (1.5 μB on Co)", "energy_meV_per_magnetic_atom": 276}, {"order": "Co opposed to Mn (spins opposed in none of the Co–Co pairs at 2.39 Å, all of the Co–Mn pairs at 2.81 Å and none of the Mn–Mn pairs at 2.85 Å)", "energy_meV_per_magnetic_atom": 353}]}, "ground_state": {"method": "r²SCAN", "program": "dft", "energy_above_hull_meV_per_atom": 13}, "notes_on_the_results": {"notes": ["By their coarse meshes of k-points, the list's energies can be several meV off.", "The polarisation is averaged over about 0.1 eV, and is negative since it favours the minority spin.", "The crystal's relaxation moved far from the starting structure.", "The crystal lies 13 meV per atom above another structure of this formula, one from our own calculations in space group Cmmm.", "This is the lowest state found from 15 collinear starts. The list's distances and energies, per Mn or Co atom, are from rougher runs with fewer k-points, on the structure relaxed from parallel spins. With the two compared states relaxed and with the full k-points, the best other state of short period (spins opposed in half of the Co–Co pairs at 2.39 Å, none of Co–Mn at 2.81 Å and half of Mn–Mn at 2.85 Å) lies 263 meV per Mn or Co atom higher. An order that turns over less often, as with two layers up and two down, or unevenly, as with one spin in four, lies closer to parallel spins, at +160 meV per Mn or Co atom with the full k-points, but isn't counted as the best other state. The list leaves out further states, from +279 up."]}}